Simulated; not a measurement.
{"formula": "HgZrTeO6", "space_group": "P-31c", "property": "Bader charges", "method": {"name": "r²SCAN, with Bader's analysis of the density", "program": "our DFT code", "known_error": "In our tests on over 100 crystals, our DFT code's and VASP's mean charges of an element differed by 0.01 e in the median, and by about 0.3 e at most, in perchlorates, where our DFT code's match a calculation with all the electrons."}, "notes": ["A Bader charge is not an oxidation state: in a salt it's usually smaller, and in an alloy it also counts how the atoms share the space.", "Our own script averages the atoms' charges, and gives any maximum of the density on a bond between two like atoms of a non-metal or metalloid to those atoms.", "The values leave out spin–orbit coupling.", "The remaining notes are on the crystal's structure and ground state.", "The gap in r²SCAN is typically 20 to 30% too narrow, by our tests."], "values": {"mean_charges_e": {"Hg": 1.24, "Zr": 2.69, "Te": 3.42, "O": -1.23}, "mean_basin_volumes_Å3": {"Hg": 18.7, "Zr": 10.4, "Te": 8.5, "O": 14.1}}, "structure": {"cell": {"a": 5.421, "c": 9.58}, "sites": [["Hg", "2b", 0, 0, 0], ["Zr", "2c", "1/3", "2/3", 0.25], ["Te", "2d", "2/3", "1/3", 0.25], ["O", "12i", 0.0241, 0.3825, 0.639]], "relaxed_in": "r²SCAN", "starting_structure": "a calculated one from the Alexandria database"}, "ground_state": {"method": "r²SCAN", "program": "our DFT code", "energy_above_hull_meV_per_atom": 67, "magnetic_order": "none"}, "run_times": {"this_property": ["Our DFT code, r²SCAN single point with Bader charges (18 atoms, 196 k-points): 36 s on 4 vCPUs (Intel Xeon)."]}}